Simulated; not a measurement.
{"formula": "Ba2ScTaO6", "space_group": "Fm-3m", "property": "point defect", "of": {"defect": "Sc on Ta's site"}, "method": {"name": "HSE06 supercell at one k-point, with the atoms held where r²SCAN left them after a search in PBEsol, and corrected for its size", "program": "VASP 6.6.1, with our DFT code for the band gap and the permittivities, and pydefect 0.10.1 for the correction"}, "notes": ["Where Sc has a partly filled d or f shell, its levels are less sure, since its structures and spins come from semilocal functionals, and a hybrid too can misplace such a shell.", "This Sc has no valence electron left to give once the defect's charge is −2, so at 0 the further holes are on the host's atoms. Only the nearest neighbours are listed, so longer bonds may be left out.", "In such a compound of Ta, HSE06's gap may be too wide as well as too narrow, and the levels' depths err with it.", "The remaining notes are on the crystal's structure and ground state.", "In a wide-gap oxide of Ti, V, Nb, Ta, Mo or W, the gap in r²SCAN is typically 0 to 15% below the measured edge of absorption, by our tests."], "caution": "Some of these results are doubtful; see the notes after them.", "values": {"host_band_gap_eV": 4.66, "stable_charges": [0, -2], "further_charges_may_be_stable": true, "transition_levels": [{"charges": "0/-2", "above_valence_band_eV": 0.73, "below_conduction_band_eV": 3.92}]}, "structure": {"cell": {"a": 8.237}, "sites": [["Ba", "8c", 0.25, 0.25, 0.25], ["Sc", "4a", 0, 0, 0], ["Ta", "4b", 0.5, 0.5, 0.5], ["O", "24e", 0.2574, 0, 0]], "relaxed_in": "r²SCAN", "starting_structure": "a calculated one from the Materials Project"}, "ground_state": {"method": "r²SCAN", "program": "our DFT code", "energy_above_hull_meV_per_atom": 0, "magnetic_order": "none"}, "notes_on_the_results": {"notes": ["Charges from +2 to −2 were calculated, in a supercell of 60 atoms whose images lie 10.1 Å apart. There, at one mean-value k-point, away from Γ, VASP relaxed 16 defect structures with PBEsol, and then, with r²SCAN, the best at each charge that the defect held. A relaxation stops, often at its first step in the second functional, once it is predicted to gain under 4 meV more in the first or 8 meV in the second, and that gain is counted. One that runs out of steps may have up to 50 meV left. The size correction (after Kumagai and Oba) uses a static permittivity of 38.", "VASP then ran HSE06 on five of the defect's structures and on the perfect cell, with the atoms held. Those are the states that were stable in r²SCAN or might become so, with any other spin that lay lowest in PBEsol but that neither of the two could hold, and the hybrid hasn't tested any other charge. The valence-band top is the perfect cell's highest level, moved by r²SCAN's step from its k-point to the true top, and the gap of 4.7 eV is HSE06's by our DFT code. These values leave out spin–orbit coupling, which narrows the ground state's gap by 0.07 eV.", "A charge of +1 isn't counted, since its last carriers may belong to the host, and stay near the defect only in so small a cell. But it may be a real state of the defect.", "As the Fermi level rises through the gap, the defect's charge seems to go from +1 to 0, then −2. (+1/0) isn't settled, and came out 0.25 eV above the valence-band top and 4.41 eV below the conduction-band bottom. (0/−2) lies 0.73 eV above the valence-band top and 3.92 eV below the conduction-band bottom. It takes more than one electron at once, but there the charge −1 lies 0.06 eV higher, so near that a negative U isn't shown.", "Counting from the valence-band top, the study from r²SCAN's energies, in the same gap, has (0/−1) at 0.33 eV; (−1/−2) at 0.90 eV. Not all of that study's levels are settled.", "At a charge of −2, it has 6 O at 2.10 Å, where Ta had 6 O at 2.00 Å. At a charge of 0, it has 6 O at 1.97 to 2.11 Å, where Ta had 6 O at 2.00 Å, and 2 O atoms have moved 0.7 to 0.8 Å off their sites, and two O have formed a bond of 1.53 Å. At a charge of +1, with one unpaired electron and 39% of the atoms' spin on one O, it has 6 O at 1.97 to 2.11 Å, where Ta had 6 O at 2.00 Å, and 2 O atoms have moved 0.7 Å off their sites, and two O have formed a bond of 1.50 Å.", "At a charge of +1, HSE06 leaves a force of 1.2 eV/Å, net of any in the perfect cell, on an atom, so that state might gain up to some tenths of an eV by relaxing."], "on_the_method": {"known_error": "This sort of defect wasn't checked systematically, but donors' levels deeper than 0.1 eV were 0.3 eV from measured ones on average, and anion vacancies' 0.5 eV."}}, "run_times": {"this_property": ["Our DFT code, HSE06 single point (10 atoms, 4×4×4 k-mesh): 11 s on 16 vCPUs (AMD EPYC).", "Our DFT code, r²SCAN single point with band energies (10 atoms, 5×5×5 k-mesh, bands at 4 k-points): 7 s on 4 vCPUs (AMD EPYC).", "Our DFT code, r²SCAN DFPT Γ-point phonons, permittivity and Born charges with their ground state (10 atoms, 4×4×4 k-mesh, further k-points of its own for the field's response): 33 s on 4 vCPUs (AMD EPYC).", "pydefect, finite-size charge corrections, 24 runs: 2 to 5 s each on 4 vCPUs, summing to 71 s.", "Its runs, timed or not, include those on the perfect crystal, and the semilocal search for the defect's structures."]}}